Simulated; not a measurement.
{"fragment": "CH4", "formula": "CH4", "face": "Ru(0001)", "about": "Part of a network of reactions for the thermal atomic layer deposition of Ru on itself. The slab was cut from the crystal at rev-vdW-DF2's lattice (a = 2.711, c = 4.276 Å), and is 6.4 Å thick, with its lowest 50% of atoms held. In rev-vdW-DF2's tests of this slab with Cl, CO and an adatom, a finer k-mesh than the energies' moved an energy of adsorption by up to 0.01 eV (0.5%), a wider cell (where the site was the same) by 0.01 eV (0.6%), and more held layers by 0.07 eV (3.3%), where the percentages are of those energies' mean size.", "method": "Plane-wave PAW DFT. rev-vdW-DF2 made the structures and vibrations, from starts that learned potentials proposed, and r²SCAN+rVV10, optB88-vdW and RPBE are single points on those structures. optB88-vdW is close kin to rev-vdW-DF2, so their agreement shows little, and RPBE has no dispersion, so it binds large fragments too weakly. A star marks what is adsorbed. Each fragment is alone in its cell on a clean face, where a film that grows is crowded and rough. Energies are electronic, with no zero-point energy unless they say so. The slab is Ru64, with its lowest 32 atoms held, in a cell of 1.02 nm² by 25 Å, with a dipole correction. Its k-mesh is 2×2 shifted for structures and 3×3 shifted for energies, which are extrapolated from a Gaussian smearing of 0.2 eV. Each energy had a search for lower electronic states. rev-vdW-DF2's also tested for a magnet, and the other methods have spin only where it found one. Free molecules and solids were relaxed in rev-vdW-DF2 too, in cells and meshes of their own, and each method has one cutoff for them and the slab. Atoms count as bonded within 1.22 times the sum of their covalent radii plus 0.1 Å, and hollows of different stacking aren't told apart. Wavenumbers are with the slab held still, so by the reduced mass the stretch of a bond to one of its atoms is too low, by up to about half where that atom is much the lighter.", "search": "The learned potential PET-MAD relaxed 32 starts, which were made by docking it at random sites. It then tried 16 changes to the lowest. Another learned potential relaxed 96 more starts. DFT relaxed 5 of the proposed structures.", "known_errors": ["Against 9 binding energies of H, O and small molecules on Ru, Rh and Ir, derived from measurements, the mean absolute error was 0.33 eV (29% of the mean size) in rev-vdW-DF2, 0.49 (43%) in r²SCAN+rVV10, 0.33 (29%) in optB88-vdW and 0.29 (25%) in RPBE. In rev-vdW-DF2, all of them were too strong. RPBE's error is mostly that of NH₃ and two alkanes, which it binds too weakly or not at all. In rev-vdW-DF2, 7 differences between them of over 0.2 eV (0.61 on average) were 25% off, and 100% had the right sign. So rev-vdW-DF2 missed our pass mark (0.2 eV and 25%, with differences under 50% off and 85% right in sign). Trends between faces are barely tested. No measured case had a halogen, a precursor or a large ligand, or was on Mo or a compound.", "A random 75 early fragments were searched again, about three times as hard and from another seed. In rev-vdW-DF2 that found a state over 0.1 eV lower (3% of a mean formation energy) in 6 of them, by at most 0.8 eV. The larger ones among them had had about 50 to 65 starts on PET-MAD, where later ones have 112."], "adsorption_energy_eV": {"reaction": "CH4(g) → CH4*", "rev-vdW-DF2": -0.13, "r²SCAN+rVV10": -0.18, "optB88-vdW": -0.16, "RPBE": 0.11, "range": "0.29 eV, 200% of their mean size (0.05 eV without RPBE)", "signs": "differ, but only by RPBE's"}, "desorption": {"about": "Whole, by detailed balance with an ideal gas, assuming that every collision sticks with no barrier, on 15 sites a nm². It may react sooner. The adsorbate's atoms vibrate harmonically on a rigid slab, with imaginary modes and those under 50 cm⁻¹ raised to that, which understates the entropy of what is loosely bound.", "°C": [200, 300, 400], "rev-vdW-DF2_zero_point_change_on_adsorbing_eV": 0.01, "free_energy_of_adsorption_at_10_Pa_eV": {"rev-vdW-DF2": [0.66, 0.81, 0.96], "r²SCAN+rVV10": [0.61, 0.76, 0.91], "optB88-vdW": [0.62, 0.77, 0.92]}, "log10_rate_constant_per_s": {"rev-vdW-DF2": [11.4, 11.4, 11.4], "r²SCAN+rVV10": [10.8, 10.9, 11.0], "optB88-vdW": [10.9, 11.1, 11.1], "range": [0.6, 0.5, 0.4]}, "unbound_at_this_structure_or_too_weakly_bound_for_a_rate_in": ["RPBE"]}, "in_rev-vdW-DF2": {"bonded": "no bond to the slab", "bonds_to_the_slab_Å": "none, and the nearest contact is 2.75 Å", "own_bonds_Å": {"C1–H2": 1.1, "C1–H3": 1.1, "C1–H4": 1.1, "C1–H5": 1.1}, "bader_charge_e": -0.02, "bader_charges_e": {"C1": -0.01, "H2": 0.0, "H3": 0.01, "H4": 0.0, "H5": -0.02}, "work_function_eV": {"clean": 5.3, "with_it": 5.15}, "largest_move_of_a_slab_atom_Å": 0.01, "wavenumbers_cm-1": "39i 4 47 65 80 111 1270 1279 1283 1484 1495 2907 2998 3053 3054", "structure_Å": "C1 0.00 0.00 3.53; H2 0.16 1.08 3.42; H3 -0.44 -0.22 4.51; H4 0.96 -0.52 3.42; H5 -0.70 -0.35 2.75"}, "run_times": ["a search for a fragment's poses with the learned potential PET-MAD (69 atoms): 65 s on 16 vCPUs (AMD EPYC).", "relaxations with a learned potential, and not DFT (69 atoms): 6 s on one shared H100.", "rev-vdW-DF2 relaxation of a slab, 6 runs (64 to 69 atoms): 29 to 205 s each on 16 vCPUs (AMD EPYC).", "rev-vdW-DF2 single point on a slab, with a search for lower electronic states, 3 runs (64 to 69 atoms): 18 to 319 s each on 16 vCPUs (AMD EPYC).", "r²SCAN+rVV10 single point on a slab, with a search for lower electronic states, 2 runs (64 to 69 atoms): 115 to 141 s each on 16 vCPUs (AMD EPYC).", "optB88-vdW single point on a slab, with a search for lower electronic states, 2 runs (64 to 69 atoms): 35 to 61 s each on 16 vCPUs (AMD EPYC).", "RPBE single point on a slab, with a search for lower electronic states, 2 runs (64 to 69 atoms): 31 to 36 s each on 16 vCPUs (AMD EPYC).", "rev-vdW-DF2 force constants of an adsorbate by finite differences in the DFT code (69 atoms): 399 s on 16 vCPUs (AMD EPYC)."]}